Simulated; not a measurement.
{"formula": "SrSnN", "space_group": "P4/nmm", "property": "optical response and colour of a metal", "method": {"name": "r²SCAN", "program": "dft", "known_error": "In our tests on 21 metals, its reflectance near 633 nm missed the measured one by 4 percentage points in the median, but by 19 to 28 in copper, TiN and AuAl₂, and in an earlier test by 38 in VN."}, "notes": ["The spectrum is that of independent particles, without local fields or spin–orbit coupling. The free electrons' damping isn't calculated, but taken as 0.1 eV. The transitions between bands are smeared by 0.1 eV, and their lifetimes, which would smooth peaks and dips, are left out.", "The lowest plasmon is taken as the first energy at which ε₁ rises through zero with an ε₂ under 2, or under 5 if that zero is sharp. The strongest peak of energy loss can lie far higher. Over 8 eV ε₁ often grazes zero, so the plasmon can be many eV wide, and another zero could have counted. Its energy hasn't been tested against measurement."], "values": {"unscreened_plasma_energy_of_free_electrons_eV": 5.08, "least_unscreened_plasma_energy_over_polarisations_eV": 1.43, "polarisation_of_plasmon_and_onset": "across c", "lowest_plasmon_eV": 11.99, "interband_onset_eV": null, "reflectance_percent": {"450 nm": 34, "550 nm": 49, "633 nm": 62, "650 nm": 63}, "permittivity_at_633_nm": {"ε1": 0.69, "ε2": 2.4}, "interband_ε2": {"0.5 eV": 8.5, "0.75 eV": 5.3, "1 eV": 4.5, "1.25 eV": 4.5, "1.5 eV": 2.9, "2 eV": 2.0, "3 eV": 5.7, "5 eV": 7.3}, "colour_CIELAB": {"L*": 75, "a*": 10, "b*": 19, "C*": 21}, "sunlight_absorbed_by_an_opaque_piece_percent": 43, "daylight_through_a_10_nm_film_percent": 58, "width_of_hyperbolic_range_eV": 1.78, "absorption_of_a_small_sphere_in_water_um2_per_um3": {"400 to 700 nm": 37, "700 to 1350 nm": 3.6}, "mean_interband_ε2_from_800_to_2500_nm": 4.8}, "structure": {"origin_choice": 2, "cell": {"a": 4.007, "c": 7.908}, "sites": [["Sr", "2c", 0.25, 0.25, 0.1494], ["Sn", "2c", 0.25, 0.25, 0.574], ["N", "2c", 0.25, 0.25, 0.8334]], "relaxed_in": "r²SCAN", "starting_structure": "a calculated one from the Alexandria database"}, "ground_state": {"method": "r²SCAN", "program": "dft", "energy_above_hull_meV_per_atom": 53, "magnetic_order": "none"}, "notes_on_the_results": {"notes": ["A reflectance is a flat surface's at normal incidence, and the colour is that of its mirror reflection in daylight. They and ε are means over polarisations. The film is free-standing, and the sunlight is AM1.5G. The sphere is far smaller than the wavelength, and a value for a range is a mean over photon energy.", "The crystal is so anisotropic that the film is calculated from the whole tensor of ε, and not from its mean. The film's value is the daylight that passes through flat grains which are much wider than the wavelength, averaged over all their orientations, for unpolarised light that falls face on. A single crystal 10 nm thick would pass 48 to 74%, depending on its orientation. A film whose grains are far smaller than its thickness would pass 55%, by Bruggeman's effective medium. We haven't tested either model of the grains against a measured film, and grains of a size between them can give a value outside both.", "The free electrons' plasma energy is 5.08 eV (6.1 across c and 1.4 along c). The plasmon is given for light polarised across c, where the crystal conducts best. That polarisation's ε₁ first rises through zero at 3.04 eV, but with an ε₂ of 3.1 that is too damped to count as a plasmon. With such a loss a zero counts only if its width is under a fifth of its energy, and this one's width is 1.49 eV. The lowest zero that is sharp, or has little loss, is the plasmon at 11.99 eV.", "Up to 8 eV, the mean ε₂ of the transitions between bands has a local peak of 9.1 at 4.0 eV. For light polarised across c, the ε₂ of the transitions between bands is already over 1 at 0.3 eV, the lowest energy that is looked at, so no onset is given. A clear window, in which it stays under 1 just above the plasmon, is looked for only where the plasmon lies under 5 eV.", "At 633 nm, by axis, ε is −6.1 + 2.6i across c and 14 + 1.8i along c. Depending on the polarisation, it reflects 76% across c and 34% along c, a contrast of 42 points.", "Between 0.5 and 5 eV, a small sphere of it in water absorbs with its most prominent peak at 2.18 eV, where its cross-section for each volume is 72 μm² per μm³ and ε is −3.4 + 2.2i for the polarisation that absorbs most. The sphere's plasmon needs ε₁ near −3.5 and a small ε₂.", "From 0.50 eV to 2.28 eV the crystal is hyperbolic: ε₁ is negative for one polarisation and positive for another, and in both larger in size than ε₂. The loss matters least at 0.72 eV, where ε is −67 + 18i across c and 6.7 + 0.92i along c. Its lower end is set by the positive ε₁, and just beyond it ε is 2.1 + 2.3i along c. Its upper end is set by the negative ε₁, and just beyond it ε is −2.0 + 2.2i across c."]}, "run_times": {"this_property": ["r²SCAN single point with independent-particle optics (6 atoms, 486 k-points, 77 bands, k·p interpolation between the k-points): 45 s on 4 vCPUs (AMD EPYC)."]}}